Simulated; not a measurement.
{"formula": "Rb2O", "space_group": "Fm-3m", "property": "Seebeck coefficient against doping and temperature", "of": {"carriers": "electrons"}, "method": {"name": "Boltzmann equation at a constant relaxation time, on HSE06's bands with spin–orbit coupling, as our own script fitted them to its levels and r²SCAN's", "program": "The DFT code and BoltzTraP2 26.3.1", "known_error": "In our only tests with gaps over 1 eV in r²SCAN, on three oxides and TiCoSb, whose gaps reach 2.2 eV, it fell short of all 14 measured coefficients, typically by a third."}, "notes": ["BoltzTraP2 interpolated the bands from 75 k-points that symmetry leaves distinct, and misses further points near the edges by about 1 meV.", "Each mass is that of one parabolic band with as many electrons and the same conductivity or Seebeck coefficient.", "While one sign of carrier conducts, the coefficient depends on how the relaxation time changes with energy, and not on its length. The second set of values has scattering in proportion to the density of states, which in doped crystals missed measurements by more, nearly always falling short, and sometimes had the wrong sign.", "The highest power factor is sought among the dopings of 10¹⁷ to 10²¹ per cm³ that give the coefficient the carriers' own sign, and leave the Fermi level within 0.5 eV of the gap.", "Doping only moves the Fermi level in the static crystal's bands, which is crude at 10²¹ per cm³. Phonon drag and polarons are left out, and whether the crystal can be so doped or so heated isn't calculated.", "The remaining notes are on the crystal's structure and ground state.", "The gap in r²SCAN+rVV10 is typically 20 to 30% too narrow, by our tests."], "caution": "Some of these results are doubtful; see the notes after them.", "structure": {"cell": {"a": 6.691}, "sites": [["Rb", "8c", 0.25, 0.25, 0.25], ["O", "4a", 0, 0, 0]], "relaxed_in": "r²SCAN+rVV10", "starting_structure": "a measured one from the Crystallography Open Database"}, "values": {"net_doping_per_cm3": [1e+18, 1e+19, 1e+20, 1e+21], "seebeck_coefficient_microvolt_per_K": {"300 K": [-366, -179, -52, null], "600 K": [-456, -262, -98, null], "900 K": [-509, -313, -136, null]}, "seebeck_coefficient_with_scattering_by_density_of_states_microvolt_per_K": {"300 K": [-317, -139, -32, null], "600 K": [-407, -216, -65, null], "900 K": [-459, -264, -95, null]}, "conductivity_over_relaxation_time_1e18_per_ohm_m_s": {"300 K": [0.075, 0.74, 7.1, null], "600 K": [0.073, 0.73, 7.0, null], "900 K": [0.071, 0.71, 6.8, null]}, "fermi_level_above_the_conduction_band_bottom_eV": {"300 K": [-0.04, 0.03, 0.2, null], "600 K": [-0.14, -0.01, 0.19, null], "900 K": [-0.26, -0.08, 0.17, null]}, "conductivity_mass_in_electron_masses": {"300 K": [0.38, 0.38, 0.4, null], "600 K": [0.39, 0.39, 0.4, null], "900 K": [0.4, 0.4, 0.41, null]}, "seebeck_mass_in_electron_masses": {"300 K": [0.37, 0.37, 0.38, null], "600 K": [0.37, 0.37, 0.38, null], "900 K": [0.38, 0.38, 0.38, null]}, "highest_power_factor_over_relaxation_time_1e10_W_per_m_K2_s": {"300 K": 2.5, "600 K": 7.0, "900 K": 13}, "doping_at_that_power_factor_per_cm3": {"300 K": 2e+19, "600 K": 6e+19, "900 K": 1e+20}, "seebeck_coefficient_at_that_power_factor_microvolt_per_K": {"300 K": -131, "600 K": -132, "900 K": -136}, "gap_of_these_bands_eV": 2.77}, "ground_state": {"method": "r²SCAN+rVV10", "program": "dft", "energy_above_hull_meV_per_atom": 0, "magnetic_order": "none"}, "notes_on_the_results": {"notes": ["The bands are r²SCAN's, corrected by a fit to HSE06's own levels at 56 k-points. Near the edges the fit misses a point that is left out of it by about 1 meV, on average.", "The bands have a gap of 2.77 eV, against a gap of 1.90 eV in r²SCAN with spin–orbit coupling.", "Within 0.3 eV of their bottom, the conduction bands have minima at Γ (one valley).", "A null Seebeck coefficient at one doping is where the Fermi level would lie over 0.5 eV beyond the gap, which wasn't calculated."]}, "run_times": {"this_property": ["r²SCAN single point, 2 runs (3 atoms): 4 s (5×5×5 k-mesh) and 5 s (8×8×8 k-mesh) on 4 vCPUs (AMD EPYC).", "r²SCAN single point with band energies, 2 runs (3 atoms, 5×5×5 k-mesh): 4 s (bands at 47 k-points) and 4 s (bands at 11 k-points) on 4 vCPUs (AMD EPYC).", "r²SCAN+SOC single point with band energies, 4 runs (3 atoms, 5×5×5 k-mesh): from 6 s (bands at 10 k-points) to 9 s (bands at 72 k-points) on 4 vCPUs (AMD EPYC), summing to 28 s.", "Gaussian-process model of a hybrid's correction to the bands, 3 runs: 1 s each on 4 vCPUs (AMD EPYC), summing to 3 s.", "HSE06+SOC single point with band energies, 2 runs (3 atoms, 4×4×4 k-mesh, light settings): 14 s (bands at 20 k-points) and 16 s (bands at 28 k-points) on 16 vCPUs (AMD EPYC).", "BoltzTraP2, band interpolation and Boltzmann transport (3 atoms, 4 bands, 75 irreducible k-points): 5 s on 4 vCPUs (AMD EPYC).", "BoltzTraP2, band interpolation and search for valleys (3 atoms, 4 bands, 75 irreducible k-points): 3 s on 4 vCPUs (AMD EPYC).", "Together these used 12 vCPU-minutes."]}}